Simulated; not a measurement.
{"what": "Modifying a surface, as before an etch: added HF, on hydroxylated monoclinic ZrO₂(-111), with 4.5 bridging OH per nm²", "coverage": "8 HF molecules in the cell, which is 6.0 per nm², or 8/3 for each (1×1) cell of the unreconstructed face", "series": "The coverage changes, through 1, 2, 4, 6 and 8 in the cell.", "method": "Plane-wave PAW DFT in our DFT code, with a smooth cutoff centred on 570 eV, a Γ-centred 2×2 mesh, a dipole correction, and Gaussian smearing of 0.02 eV, extrapolated to zero. Slabs and gases were relaxed in r²SCAN+rVV10. RPBE, rev-vdW-DF2 and HSE06 are single points on the r²SCAN+rVV10 structures and lattice, and of those only rev-vdW-DF2 has dispersion. The cell keeps the untreated lattice, so a modified layer can be strained. Energies have no zero-point, thermal or spin–orbit terms, and none is a barrier. Each slab's energy had a search for lower electronic states, spin-polarised ones included (a lighter one in HSE06). Each gas is the lowest of a few shapes, in each functional's own lowest spin, which needn't be the measured ground state.", "starting_surface": "Zr₃₆H₁₂O₇₈, over 133.1 Å². The slab was cut from the bulk crystal, with 3 trilayers, of which the lowest is held. Water was split on it, at places that were sought with the learned potential PET-MAD and ranked in r²SCAN+rVV10. Its back has the same ending, which is held too. Every OH bridges two Zr, whereas half of those on the like face of HfO₂ are terminal, so the two differ in their sites as well as their cation.", "search": "Basin hopping with short anneals, on the learned potentials PET-MAD-XS and PET-MAD-S (1.6), which have no spin, tried 13,662 structures, with the added atoms on the surface, in its bonds and beneath it. From the lowest, 400 more were tried on another learned potential. The lowest structures on like materials and with other added elements were also tried here, first on a learned potential. The structure shown was missed by this coverage's own search, and made from the lowest on a material with other elements of the same groups. The surface's own atoms could move, but none was added or lost. A structure didn't count if a molecule had come off (but for a hydride that hydrogen bonds hold), if two like added atoms had bonded, if one lay among the held atoms, or if it stood over 6 Å above the starting top. DFT calculated 21 of them and relaxed 17, with PET-MAD-S choosing the optimiser's steps. The lowest in this cell needn't be the real surface's form, nor one that it can reach.", "known_errors": "This surface's values haven't been checked against measurements. On elemental metals, r²SCAN+rVV10 overbound 14 measured adatoms by a mean 12% of their bonds (0.41 eV), and RPBE erred by 5%. Against nine measured enthalpies of reactions among main-group gases, the bare electronic energies were off by a mean 2% (0.16 eV) in r²SCAN+rVV10, 8% in RPBE, 5% in rev-vdW-DF2 and 2% in HSE06. Against four of tungsten's fluorides, which also lack spin–orbit coupling, r²SCAN+rVV10 overbound by a mean 7% (0.9 eV). Removal energies haven't been checked against measurements, and aren't etch rates. They can jump by several eV between coverages, with how well the hole heals. Of about 1,600 whose remaining atoms another calculation also reached, a fifth were over 10% lower with the rest in its lowest known form. RPBE's removal energies can be far below the others'. In one test each on Si, TiN and HfO₂, relaxing the slabs in RPBE at its own volume raised them by 1, 5 and 19% (up to 0.65 eV), which closed under a fifth of that difference. A second search, twice as hard and from another seed, ended over 0.05 eV a cell above or below the first in 3 of 78 plain overlayers, and in 33 of 76 rebuilt layers. Those 33 differed by a median 3% of the mean reaction energy (0.04 eV), and four by over 10%. On the same structures and one k-point, VASP differed from our DFT code by a mean 0.7% in both 173 reaction energies (0.01 eV) and 100 removal energies (0.03 eV). Lower structures can still have been missed. A rebuilt layer's shift of levels depends on the structure that its search ended in, which all the methods share. In 76 such layers a second search moved it by a mean 22% (0.24 eV) in r²SCAN+rVV10, and by up to 2 eV, with a change of sign. It moved 78 plain overlayers' shifts by a mean 4%, and seven of those by 0.05 to 0.5 eV.", "lowest_structure_in_r²SCAN+rVV10": "Back bonds broken in the cell: 12 (10 of them to the starting surface's bridging OH, NHₓ or F). Added atoms that lie beneath a neighbour, other than H on N, O or a halogen: 0. Still whole: 0 of the 8 HF. New bonds among the surface's own atoms: 2 Zr–O. Formed, and still on the surface: 7 H₂O (5 bonded to an atom of the surface).", "reaction_energies_eV (negative is downhill)": [{"reaction": "HF(g) → HF(surface, split or whole)", "mean_from_the_starting_surface": {"r²SCAN+rVV10": -1.64, "RPBE": -1.16, "rev-vdW-DF2": -1.48, "HSE06": -1.44}, "methods_on_its_sign": "they agree", "mean_from_6_to_8_in_the_cell": {"r²SCAN+rVV10": -1.15, "RPBE": -0.81, "rev-vdW-DF2": -1.03, "HSE06": -1.04}}], "taking_off_an_atom": {"about": "The energy to take one atom of the surface into the gas, alone or with ligands from within 5 Å. PET-MAD-S ranked up to 12 unlike atoms that have enough within that reach, mostly with only their own and the nearest others, and DFT relaxed what the easiest of those left behind. That had no further search, so each value is an upper bound on its reaction's energy in this cell. A lone atom was taken from a modified site. Bonds and moves are net changes, since a like atom can drop into the hole. Only these products were tried.", "from_this_surface": [{"leaves_as": "ZrF₄(g)", "its_unpaired_electrons_in_r²SCAN+rVV10": 0, "energy_eV": {"r²SCAN+rVV10": 6.52, "RPBE": 3.18, "rev-vdW-DF2": 5.6, "HSE06": 5.26}, "methods_on_the_sign": "they agree", "bonds_cut": {"Zr–F": 6, "Zr–O": 6}, "net_bonds_gained_by_the_rest": {"Zr–O": 2}, "its_ligands": "It had 1 of its 4 ligands, but by the net change it left 1 of those behind, and took 4 from other atoms.", "atoms_tried": 12, "largest_move_of_the_rest_Å": 4.15, "with_the_rest_in_its_lowest_known_form": {"about": "Another calculation reached a lower structure of the remaining atoms, by taking ZrF₄ off the surface with added HF (8 in the cell), in another structure of that surface. Getting there from this one may take several hops, which weren't calculated.", "energy_eV": {"r²SCAN+rVV10": 6.16, "RPBE": 3.63, "rev-vdW-DF2": 5.51, "HSE06": 5.18}}}, {"leaves_as": "H₂O(g)", "its_unpaired_electrons_in_r²SCAN+rVV10": 0, "energy_eV": {"r²SCAN+rVV10": 0.75, "RPBE": 0.37, "rev-vdW-DF2": 0.69, "HSE06": 0.55}, "methods_on_the_sign": "they agree", "its_ligands": "It had 2 of its 2 ligands already.", "atoms_tried": 12, "largest_move_of_the_rest_Å": 0.81}]}, "the_modified_layer": {"about": "All in r²SCAN+rVV10, as means over each group. For the surface's own atoms, two numbers are the values before and after the modification. Bonds are judged by distance. A back bond joins two of the starting surface's atoms, other than H and terminal groups, and counts as broken once it's 25% longer or another atom has gone into it. ICOHP (more negative for a stronger covalent bond, and not a bond energy) and the bond order ICOBI come from our DFT code's own, still provisional projection, and compare only between bonds of the same elements. Bader's charges are left out where their basins are in doubt. Löwdin's depend on the projection, and show only trends.", "added_atoms": [{"atoms": "4 F, bonded to 1 Zr", "height_over_those_Å": 2.01, "Bader_charge_e": -0.77, "Löwdin_charge_e": -0.52, "F–Zr": {"length_Å": 2.055, "range_Å": [2.03, 2.08], "ICOHP_eV": -4.65, "ICOBI": 0.53}}, {"atoms": "3 F, bonded to 2 Zr", "height_over_those_Å": 1.26, "Bader_charge_e": -0.77, "Löwdin_charge_e": -0.49, "F–Zr": {"length_Å": 2.159, "range_Å": [2.07, 2.22], "ICOHP_eV": -3.48, "ICOBI": 0.38}}, {"atoms": "1 F, bonded to 3 Zr", "height_over_those_Å": 0.36, "Bader_charge_e": -0.81, "Löwdin_charge_e": -0.5, "F–Zr": {"length_Å": 2.283, "range_Å": [2.19, 2.34], "ICOHP_eV": -2.46, "ICOBI": 0.25}}, {"atoms": "8 H, bonded to 1 O", "height_over_those_Å": 0.11, "Bader_charge_e": 0.64, "Löwdin_charge_e": 0.42, "H–O": {"length_Å": 0.986, "range_Å": [0.96, 1.02], "ICOHP_eV": -8.99, "ICOBI": 0.73}}], "lowest_and_highest_added_atom_over_the_starting_top_Å": [-1.6, 1.31], "mean_distance_to_the_nearest_like_added_atom_Å": {"H": 2.49, "F": 3.04}, "the_surface's_atoms": [{"atoms": "4 O, bonded to 1 H of the added atoms", "rise_Å": 0.89, "Bader_charge_e": [-1.27, -1.24], "change_of_Löwdin_charge_e": 0.09, "back_bonds_an_atom": {"before": 2.0, "kept": 0.5, "broken": 1.5, "new": {"Zr": 0.5}}, "kept_back_bonds": {"to": "Zr", "length_Å": [2.296, 2.288], "ICOHP_eV": [-3.05, -2.97], "ICOBI": [0.412, 0.363]}}, {"atoms": "2 lifted O, bonded to 1 H of the added atoms", "rise_Å": 2.16, "Bader_charge_e": [-1.27, -1.2], "change_of_Löwdin_charge_e": 0.07, "back_bonds_an_atom": {"before": 2.0, "kept": 0.0, "broken": 2.0}}, {"atoms": "1 lifted O, bonded to 2 H of the added atoms", "rise_Å": 1.86, "Bader_charge_e": [-1.3, -1.29], "change_of_Löwdin_charge_e": 0.04, "back_bonds_an_atom": {"before": 3.0, "kept": 1.0, "broken": 2.0}, "kept_back_bonds": {"to": "Zr", "length_Å": [2.045, 2.297], "ICOHP_eV": [-5.5, -2.95], "ICOBI": [0.754, 0.343]}}, {"atoms": "7 Zr, bonded to 1 F of the added atoms", "rise_Å": -0.02, "Bader_charge_e": [2.67, 2.7], "change_of_Löwdin_charge_e": 0.01, "back_bonds_an_atom": {"before": 6.9, "kept": 6.0, "broken": 0.9}, "kept_back_bonds": {"to": "O", "length_Å": [2.166, 2.152], "ICOHP_eV": [-4.02, -4.11], "ICOBI": [0.532, 0.529]}}, {"atoms": "3 Zr, bonded to 2 F of the added atoms", "rise_Å": -0.04, "Bader_charge_e": [2.69, 2.73], "change_of_Löwdin_charge_e": 0.02, "back_bonds_an_atom": {"before": 7.0, "kept": 5.0, "broken": 2.0}, "kept_back_bonds": {"to": "O", "length_Å": [2.172, 2.131], "ICOHP_eV": [-3.99, -4.36], "ICOBI": [0.537, 0.569]}}], "broken_back_bonds_in_the_cell": 12, "held_by_hydrogen_bonds_alone": {"H₂O": 2}}, "levels_eV": {"about": "The edges are the highest filled and lowest empty levels on the mesh, from the vacuum over the top face. The whole slab's are often states of its untreated back, so the upper half's take only levels with a third or more of their weight above about the starting slab's middle, and can jump by 1 eV or more as a level crosses that share. They are a thin slab's, which may be surface states, and aren't the bulk's ionisation energy or electron affinity.", "edges": {"r²SCAN+rVV10": {"before": {"whole_slab": [-6.5, -2.13], "upper_half": [-6.5, -2.13]}, "after": {"whole_slab": [-7.33, -2.94], "upper_half": [-7.33, -2.94]}}, "HSE06": {"before": {"whole_slab": [-7.2, -1.72], "upper_half": [-7.2, -1.72]}, "after": {"whole_slab": [-8.09, -2.61], "upper_half": [-8.1, -2.61]}}}, "rise_of_the_vacuum_level_over_the_held_atoms'_potential": {"r²SCAN+rVV10": 0.8, "RPBE": 0.78, "rev-vdW-DF2": 0.75, "HSE06": 0.87}}, "other_structures": {"others_that_r²SCAN+rVV10_relaxed_to_within_0.01_to_0.2_eV_a_cell": 2, "some_with_other_sites_or_bonds (which needn't be the next lowest)": [{"r²SCAN+rVV10_energy_above_this_one_eV_a_cell": 0.18, "added_atoms": "8 H bonded to 1 O; 4 F bonded to 1 Zr; 2 F bonded to 2 Zr; 2 F bonded to 3 Zr. Broken bonds of the surface's own: 7."}, {"r²SCAN+rVV10_energy_above_this_one_eV_a_cell": 0.37, "added_atoms": "8 H bonded to 1 O; 4 F bonded to 3 Zr; 3 F bonded to 1 Zr; 1 F bonded to 2 Zr. Broken bonds of the surface's own: 9."}]}, "structure": {"about": "Relaxed in r²SCAN+rVV10, in Cartesian Å, and without its 72 deepest atoms.", "cell": [[11.97, 0.0, 0.0], [-4.981, 11.115, 0.0], [0.0, 0.0, 30.0]], "added": ["H 3.25 9.78 13.73", "H 3.12 5.28 13.57", "H 5.19 10.40 13.29", "H 4.70 4.00 13.27", "H 3.69 0.69 13.26", "H 9.27 3.04 12.88", "F 4.84 7.32 12.83", "H 6.71 10.62 12.77", "H 0.48 6.78 12.72", "F 1.95 6.13 12.33", "F -3.61 10.04 12.31", "F 7.82 2.54 12.25", "F 1.12 10.02 11.64", "F 0.45 2.64 11.62", "F 6.84 6.28 11.62", "F 9.81 1.61 10.83"], "others": ["O 4.11 9.54 14.09", "O 3.96 5.12 14.03", "H 4.45 5.92 13.77", "H 4.30 8.67 13.69", "H 10.70 2.46 13.10", "O -1.20 10.90 12.94", "H -2.11 10.53 12.91", "H -0.29 8.12 12.88", "O 10.23 3.27 12.86", "H 6.02 3.14 12.85", "O 5.07 3.25 12.69", "O -0.42 7.19 12.67", "O 5.79 10.92 12.66", "O 3.94 9.14 11.10", "O -2.36 5.47 11.09", "O 3.25 1.73 11.08", "O -1.56 9.07 10.91", "O 4.08 5.34 10.90", "Zr 5.05 7.28 10.80", "Zr -1.22 3.73 10.70", "Zr -0.63 11.01 10.70", "O 5.73 1.47 10.62", "O 6.42 8.87 10.60", "O 0.09 5.21 10.59", "Zr 4.50 3.34 10.50", "Zr -1.12 7.07 10.47", "Zr 5.25 10.61 10.45", "Zr -3.60 9.48 10.31", "Zr 2.08 5.79 10.31", "Zr 7.60 2.08 10.27", "O 0.22 0.19 10.22", "O 0.91 7.62 10.22", "O 6.52 3.89 10.20", "Zr 7.84 5.47 10.00", "Zr 2.19 9.17 10.00", "Zr 1.51 1.76 9.99", "O 8.15 0.10 9.73", "O 2.44 3.77 9.71", "O -3.19 7.48 9.70", "O 8.96 3.61 9.50", "O 3.31 7.34 9.48", "O -2.35 11.04 9.45", "O 6.13 6.50 9.17", "O -0.22 2.82 9.16", "O 0.48 10.24 9.15", "O 4.52 2.91 8.47", "O -1.11 6.64 8.46", "O 5.20 10.30 8.44", "O 7.30 1.99 8.09", "O -3.99 9.40 8.08", "O 1.66 5.70 8.08", "O 2.48 9.28 7.89", "O 8.15 5.56 7.88", "O 1.80 1.86 7.88"]}, "run_times": ["r²SCAN+rVV10 relaxation of the starting surface in our DFT code, with other functionals' single points (126 atoms): 609 s on 16 vCPUs (AMD EPYC).", "r²SCAN+rVV10 relaxations of a gas in our DFT code, with other functionals' single points, 3 runs (2 to 5 atoms): 324 to 1,851 s each on 8 vCPUs (AMD EPYC, Intel Xeon).", "relaxations with the treatment undone, on the learned potential PET-MAD-S (1.6): 86 s on 16 vCPUs (Intel Xeon 6975P-C).", "HSE06 single points in our DFT code, from r²SCAN+rVV10's states (126 atoms): 54 s on one H200.", "basin hopping on the learned potentials PET-MAD-XS and PET-MAD-S (1.6), 2 runs (142 atoms): 4,276 to 5,124 s each on 16 vCPUs (AMD EPYC).", "random changes to structures, with no calculation, 2 runs: 8 to 9 s each on 4 vCPUs (AMD EPYC).", "relaxations with a learned potential, and not DFT, 4 runs (142 atoms): 2 to 57 s each on one shared H100.", "r²SCAN+rVV10 relaxations of a coverage's candidates in our DFT code, with other functionals' single points, 2 runs (142 atoms): 1,524 to 2,521 s each on 16 vCPUs (AMD EPYC, AMD EPYC 9755).", "r²SCAN+rVV10 relaxations of the surfaces that products leave behind, in our DFT code, with other functionals' single points (139 atoms): 2,962 s on 16 vCPUs (Intel Xeon 6975P-C).", "HSE06 single points in our DFT code, from r²SCAN+rVV10's states (142 atoms): 134 s on one H100."]}